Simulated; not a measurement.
{"formula": "BaPd5", "space_group": "P6/mmm", "property": "vacancy", "of": {"defect": "Pd vacancy", "site": ["Pd", "2c", "1/3", "2/3", 0], "charge": 0}, "method": {"name": "r²SCAN supercell, relaxed in a fixed cell", "program": "dft", "known_error": "In 25 pure metals the vacancy's energy was 0.3 eV from the measured one on average and up to 1.1 eV off; no alloy or metallic compound was checked, and of magnetic compounds only two oxides, whose O vacancies were 0.3 and 0.9 eV too high."}, "notes": ["It is in a supercell of 54 atoms that repeats every 9.6 Å.", "In the compound the chemical potential of Pd is at most its element's, and wherever it is lower, the vacancy costs less by as much.", "An element's sites are numbered in the order in which the structure lists them."], "structure": {"cell": {"a": 5.547, "c": 4.354}, "sites": [["Ba", "1a", 0, 0, 0], ["Pd", "2c", "1/3", "2/3", 0], ["Pd", "3g", 0.5, 0, 0.5]], "relaxed_in": "r²SCAN", "starting_structure": "a calculated one from the Materials Project"}, "values": {"formation_energy_with_its_atom_put_in_its_element_eV": 0.74, "the_same_with_no_atom_moved_eV": 0.88, "element_as": "fcc Pd (space group Fm-3m, ferromagnetic in r²SCAN, unlike the real metal; the moments lower that metal by about 10 meV per Pd atom)", "change_of_net_moment_muB": 0.0}, "ground_state": {"method": "r²SCAN", "program": "dft", "energy_above_hull_meV_per_atom": 0, "magnetic_order": "none"}, "notes_on_the_results": {"notes": ["Of the sites that DFT relaxed, the cheapest is Pd1.", "Relaxing moves the nearest atoms: 9 Pd by between 0.04 Å inwards and 0.13 Å outwards; 3 Ba by 0.17 Å inwards.", "A learned potential (PET-OMat) gave DFT its first guesses, and found no other low minimum by pushing the atoms around this vacancy. Also relaxed: Pd2, 0.76 eV higher (its largest move is Pd's 0.06 Å). That comparison is only on the relaxation's coarser k-points."]}, "run_times": {"this_property": ["The learned potential PET-OMat, relaxations of a supercell with a vacancy (53 atoms, 2 defect positions): 24 s on 16 vCPUs (AMD EPYC).", "r²SCAN relaxation in a fixed cell, 3 runs (18 k-points, 4 steps): from 30 s (54 atoms) to 44 s (53 atoms) on 16 vCPUs (AMD EPYC), summing to 1.9 min.", "r²SCAN single point, 6 runs (53 atoms): from 25 s (18 k-points) to 2.4 min (180 k-points) on 16 vCPUs (AMD EPYC), summing to 7.1 min.", "r²SCAN single point, 3 runs: from 6 s (6 atoms, 162 k-points) to 92 s (53 atoms, 18 k-points) on 4 vCPUs (AMD EPYC), summing to 1.9 min.", "Together these used 2.6 vCPU-hours.", "Its runs, timed or not, include those on the perfect crystal, but not any shared ones behind its element's energy."]}}